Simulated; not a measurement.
{"formula": "Co2TiAl", "space_group": "Fm-3m", "property": "relaxed structure and formation energy", "method": {"name": "r²SCAN", "program": "dft", "known_error": "On magnetic metals in our tests, it missed measured formation enthalpies by 0.08 eV per atom and volumes by 2% on average."}, "notes": ["A learned potential took the relaxation's first steps, and DFT finished it. No distortion of lower symmetry was looked for, except any that an order of spins or orbitals brings, so the crystal may be unstable against one.", "The hull is built from a list of measured and predicted phases of these elements, in the same method. Most of those were relaxed by a learned potential and then loosely by DFT, which in a few left the potential's cell as it was.", "In our tests the cohesive energies of 22 transition metals missed by 0.4 eV per atom on average, and a compound carries its elements' errors in proportion.", "The states at the Fermi level are averaged over about 0.1 eV.", "r²SCAN puts the magnetic metals Cr, Fe and Co too low in energy beside many of their compounds, so one that has been made can seem unstable, most of all where that element is among its competing phases. In our tests, the formation energies of CoSb, Co₂P, Zr₂Co, HfCo₂, FeGe, FeSi and Cr₃Si lay about 0.1 to 0.2 eV per atom above measured ones, but those of Pt's alloys with Cr or Fe (CrPt₃, FePt, FePt₃ and Fe₃Pt) lay about as far below.", "r²SCAN can give a metal moments that are too large, or that the real one lacks, and can choose the wrong order."], "caution": "Some of these results are doubtful; see the notes after them.", "structure": {"cell": {"a": 5.821}, "sites": [["Co", "8c", 0.25, 0.25, 0.25], ["Ti", "4a", 0, 0, 0], ["Al", "4b", 0.5, 0.5, 0.5]], "relaxed_in": "r²SCAN", "before_relaxation": {"source": "a calculated one from the Materials Project", "space_group": "Fm-3m", "cell": {"a": 5.799}, "sites": [["Co", "8c", 0.25, 0.25, 0.25], ["Ti", "4a", 0, 0, 0], ["Al", "4b", 0.5, 0.5, 0.5]]}}, "values": {"formation_energy_eV_per_atom": -0.605, "energy_above_hull_meV_per_atom": 0, "cohesive_energy_eV_per_atom": 5.04, "band_gap_eV": 0.0, "states_at_fermi_level_per_eV_per_atom": 0.25, "unenhanced_sommerfeld_coefficient_mJ_per_K2_per_mol_of_atoms": 0.59, "density_g_per_cm3": 6.49, "volume_Å3_per_atom": 12.33, "magnetic_order": "antiferromagnetic", "kind_of_order_is_decided_in_this_method": true, "net_moment_μB_per_formula_unit": 0.0, "dimensions_of_bonding": 3, "is_polar": false, "nearest_neighbours_Å": {"Co–Al": 2.52, "Co–Ti": 2.52}, "neighbours": {"Co": "4 Ti at 2.52 Å, 4 Al at 2.52 Å and 6 Co at 2.91 Å", "Ti": "8 Co at 2.52 Å and 6 Al at 2.91 Å", "Al": "8 Co at 2.52 Å and 6 Ti at 2.91 Å"}, "lowest_mixture_of_other_formulas": [{"formula": "Ti3Co4Al", "space_group": "P4/mmm", "share_of_atoms": 0.5, "formation_energy_eV_per_atom": -0.489, "structure_is_from": "Alexandria"}, {"formula": "TiCo4Al3", "space_group": "I4/mmm", "share_of_atoms": 0.5, "formation_energy_eV_per_atom": -0.557, "structure_is_from": "Alexandria"}], "energy_above_that_mixture_meV_per_atom": -81}, "measured": ["The measured enthalpy of formation is −0.57 ± 0.038 eV per atom, at 298 K, by direct synthesis calorimetry, taken here to be of the form with space group Fm-3m (Yin et al., 2013).", "The measured magnetic order is ferromagnetic, at 1.8 K, from magnetisation curves, on an annealed ingot (Gui et al., Advanced Science, 2023).", "The measured net moment is 0.74 μB per formula unit (quoted by Kandpal et al., arXiv:cond-mat/0611179, 2006).", "The measured Curie temperature is 133 K, from magnetisation against temperature, on an annealed ingot (Gui et al., Advanced Science, 2023).", "A measured enthalpy of formation is usually for about 298 K, and from the elements in their standard states. It includes zero-point motion and the heat that the compound and its elements take up from 0 K, which a calculated formation energy leaves out.", "A real order can be non-collinear, or repeat over a longer distance than any of the few arrangements that are calculated.", "A measured moment includes the orbital part, which a calculation without spin–orbit coupling leaves out.", "Measured: formation enthalpy -220 kJ/mol (powder, 298 K, high-temperature direct synthesis calorimetry).", "Measured: saturation moment per atom 0.175 μB (L2_1).", "Measured: saturation moment per atom 0.177 μB (at 4.2 or 5 K)."], "notes_on_the_results": {"notes": ["The formation energy is relative to ferromagnetic fcc Co (lower in r²SCAN than its usual form), ω-Ti (lower in r²SCAN than its usual form) and fcc Al.", "Learned potentials relaxed some other structures of this formula and put them higher, and DFT didn't calculate them. The nearest is in space group P4/mmm, and is estimated to lie about 100 meV per atom higher.", "The relaxed crystal is itself among the listed phases, one from the Materials Project, and the Materials Project or the COD lists a sample in its space group.", "In its magnetic order, a distortion strains the crystal by up to 2.2%, which is averaged out in the structure that is given.", "Its electrons could fill whole bands, but these overlap the next by at least 1.95 eV."]}, "run_times": {"relaxation_and_ground_state": ["r²SCAN single point, 11 runs: from 1 s (4 atoms, 1,024 k-points, light settings) to 64 s (4 atoms, 1,024 k-points, spin-polarised, light settings) on 4 vCPUs, summing to 3.2 min.", "r²SCAN single point, 2 runs (spin-polarised): 21 s (8 atoms, 2,048 k-points) and 32 s (16 atoms, 256 k-points, light settings) on 16 vCPUs (AMD EPYC).", "r²SCAN relaxation (4 atoms, 9×9×9 k-mesh, spin-polarised, 4 steps): 9 s on 4 vCPUs (AMD EPYC).", "r²SCAN relaxation, 2 runs (spin-polarised): 14 s (4 atoms, 16×16×16 k-mesh, 4 steps) and 32 s (8 atoms, 392 k-points, 5 steps) on 16 vCPUs.", "r²SCAN single point with band energies (8 atoms, 2,048 k-points, bands at 207 k-points, spin-polarised): 73 s on 16 vCPUs (AMD EPYC).", "Together these used 59 vCPU-minutes."]}}